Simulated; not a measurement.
{"material": "amorphous SiO₂/largely crystalline HfO₂ with an oxide layer of 75% Te and 25% Zr", "family": "dipole layers between amorphous silica and largely crystalline hafnia", "design": {"dopant": "Te", "codopant": "Zr", "share": 25}, "added_cations_1e14_per_cm2": {"Te": 5.44, "Zr": 1.81}, "method": "Learned potentials made this structure. NEP89 quenched the two films, and PET-MAD relaxed them, and then, with every mass set to 25 u, melted the middle of the stack at 5000 K, held it at 3200 K for 4.5 ps, cooled it to 1400 K in 9 ps and then to 100 K, and relaxed it. r²SCAN at 500 eV (PAW, Γ point, dipole correction) then relaxed it for up to 12 steps, towards 0.12 eV/Å. Atoms tagged 0 stayed where the potentials put them, and those tagged 2 moved as one body. The undoped stacks' and crystalline oxides' values were calculated beforehand in the DFT code, with the same PAW files. A threshold shift is the vacuum step of a blank, which is the same stack with a layer of HfO₂, less this stack's.", "check_against_measurements": "This method missed its check: for six elements, differences between mean shifts were 0.32 V off, where 0.25 was allowed and predicting no change gives 0.44. That supports a large change's direction, and not its size. The other quantities are unchecked. No measured shift was compared for Te. No measured shift was compared for Zr.", "limits": "There is no silicon channel, gate metal or fixed charge, and the layer was put at the interface by hand. The potentials have no explicit long-range electrostatics. PET-MAD's energies favour large dipoles more than r²SCAN's do, so it probably exaggerates differences between layers. The slab's free faces can set its gap. The melt's height is fixed by an assumed volume for each oxide, which the added thickness mostly repeats.", "note": "This is one small glass. Its step scatters from glass to glass by 0.6 to 1.2 V, depending on the layer, so only the mean of many is a prediction. A state's shares are as the DFT code divides it among the atoms, and another division would give other shares.", "zero_of_the_shifts": "The blank only adds HfO₂ to HfO₂, which should shift nothing, yet its vacuum step lies 0.26 ± 0.05 V from that of the stack with no layer, for an unknown cause. So the zero of these shifts is unsure by about that much, and those from the blank were mostly more negative than the measured ones.", "threshold_shift_of_all_cells_V": {"mean": -0.697, "standard_error": 0.067, "cells": 126, "mean_from_the_stack_with_no_layer": -0.439}, "r2SCAN": {"vacuum_step_hafnia_less_silica_eV": -1.52, "slab_gap_eV": 1.319, "highest_filled_state_shares": {"Si": 0.07, "O": 0.93, "Hf": 0.0, "Zr": 0.0, "Te": 0.0}, "lowest_empty_state_shares": {"Si": 0.0, "O": 0.44, "Hf": 0.05, "Zr": 0.01, "Te": 0.5}, "threshold_shift_V": 0.125, "largest_force_left_eV_per_angstrom": 0.116, "dopants": {"Te": {"effective_coordination_number": 3.21, "oxygen_bond_angstrom": 1.923, "share_of_its_oxygens_on_Si": 0.42, "share_of_its_oxygens_on_Hf": 0.37}, "Zr": {"effective_coordination_number": 5.21, "oxygen_bond_angstrom": 2.082, "share_of_its_oxygens_on_Si": 0.22, "share_of_its_oxygens_on_Hf": 0.44}}, "Si_O_Si_bridges": 42, "oxygens_on_one_Si": 12, "O_O_bonds": 0}, "structure_from_the_learned_potentials": {"cell_angstrom": [10.5, 10.5, 30.0], "elements": "Si O O Si O O O O O O O O O O Si O O O O Si O Si O Si O O O Si O O Si O Si Si O O O O O Si O O Si Si Si Si Si O O O O O O Si Si O O O Si Si Si Si O O O O O O Si Si O O O O Hf O O Hf Hf O O Hf O O O O O Hf Hf O O Hf Hf O O Hf O O O O O Hf O O O Hf Hf Hf O O Hf O O O Hf O O O O O O O O Hf O Hf Hf Hf Hf O O O O O O O O Hf Hf Hf Hf O O O Zr O Te O Te O O O O O O O O O O O O Te Te O O Zr Te Te", "tags": "100111110011010010000000101011011001100100010100000110010011110011111001221221222221111112221121211121212221121212221122112211212111221212221111111111111111111111111111", "positions_angstrom": [[5.871, 5.2, 9.973], [6.033, 1.217, 6.445], [3.886, 8.082, 8.761], [4.229, 4.845, 12.536], [0.898, 6.492, 20.74], [9.486, 7.512, 10.608], [10.24, 0.65, 9.835], [6.467, 3.719, 10.234], [4.447, 2.524, 8.171], [1.002, 2.716, 5.408], [3.66, 3.347, 12.355], [7.624, 1.599, 11.146], [8.086, 0.843, 8.13], [1.446, 7.751, 9.854], [3.244, 1.565, 8.701], [6.092, 9.52, 7.977], [2.077, 7.981, 14.351], [9.304, 9.105, 8.179], [6.905, 5.936, 6.173], [1.547, 9.244, 6.012], [5.449, 5.414, 8.424], [9.769, 4.477, 8.64], [0.288, 3.91, 7.54], [2.596, 6.413, 6.135], [6.546, 10.122, 12.525], [10.462, 9.365, 5.732], [8.056, 9.734, 10.352], [6.982, 0.121, 7.147], [5.548, 4.915, 13.539], [4.677, 5.43, 11.076], [2.14, 1.703, 6.023], [8.326, 3.763, 12.135], [1.726, 6.592, 13.499], [4.805, 9.402, 8.948], [7.857, 9.764, 6.079], [8.971, 3.39, 9.533], [4.303, 0.821, 11.911], [8.753, 5.523, 7.95], [1.642, 5.239, 5.537], [3.133, 1.905, 11.787], [5.622, 3.816, 6.272], [9.032, 7.354, 6.116], [8.516, 5.862, 6.386], [7.859, 0.121, 11.696], [4.952, 2.414, 6.621], [9.268, 10.108, 14.359], [9.152, 8.893, 6.544], [4.192, 6.049, 6.115], [2.104, 0.169, 5.471], [2.278, 7.878, 5.43], [9.487, 4.816, 5.525], [2.805, 2.009, 10.203], [9.522, 8.552, 14.849], [5.515, 5.344, 6.788], [2.284, 7.912, 8.512], [5.226, 9.346, 10.496], [2.138, 6.531, 7.69], [2.01, 1.713, 7.659], [9.075, 10.421, 9.128], [1.138, 1.501, 14.174], [0.42, 6.74, 10.547], [7.892, 3.106, 10.697], [3.814, 0.082, 8.539], [1.738, 9.137, 7.615], [0.154, 5.333, 9.791], [9.05, 10.291, 12.756], [7.118, 6.211, 10.366], [1.88, 1.456, 12.722], [5.025, 9.898, 12.001], [0.465, 4.179, 5.95], [3.65, 2.209, 5.673], [2.137, 1.892, 15.364], [7.298, 10.082, 24.526], [2.05, 3.071, 24.543], [7.518, 8.464, 20.433], [2.051, 10.076, 24.531], [4.494, 6.568, 24.592], [2.541, 8.252, 20.373], [5.923, 3.071, 23.052], [9.738, 3.075, 24.589], [7.298, 3.079, 24.519], [0.678, 10.077, 23.059], [9.74, 6.578, 24.583], [3.453, 3.042, 20.416], [4.289, 8.721, 12.857], [8.868, 4.515, 14.711], [3.703, 1.058, 18.545], [4.956, 2.984, 19.036], [7.374, 4.715, 20.329], [2.05, 6.578, 24.542], [4.494, 3.066, 24.587], [0.68, 3.078, 23.068], [2.446, 4.93, 20.515], [6.219, 1.346, 18.896], [10.063, 4.826, 22.774], [4.968, 9.887, 19.14], [2.086, 8.324, 22.58], [0.988, 10.012, 20.845], [6.154, 10.095, 20.94], [9.28, 8.066, 19.521], [7.335, 8.326, 22.574], [10.149, 10.209, 19.307], [10.061, 8.327, 22.768], [3.912, 8.291, 18.947], [2.09, 4.829, 22.586], [8.593, 8.326, 24.156], [3.342, 1.319, 24.165], [7.552, 1.355, 20.476], [6.407, 4.27, 18.641], [7.336, 4.834, 22.57], [2.394, 1.244, 20.435], [4.493, 10.069, 24.59], [8.986, 1.469, 18.941], [9.739, 10.076, 24.582], [8.589, 1.326, 24.153], [7.333, 1.327, 22.568], [6.743, 6.58, 20.773], [6.776, 9.026, 18.735], [10.062, 1.33, 22.769], [4.807, 1.32, 22.768], [7.104, 6.41, 15.52], [8.714, 10.203, 20.737], [4.812, 4.822, 22.777], [3.342, 8.318, 24.165], [6.097, 3.061, 20.884], [3.714, 1.098, 16.401], [8.59, 4.826, 24.157], [10.179, 3.108, 19.456], [5.924, 10.072, 23.057], [0.94, 3.166, 20.971], [5.284, 10.07, 16.926], [3.51, 10.092, 20.695], [2.086, 1.331, 22.58], [4.81, 8.32, 22.774], [3.8, 5.075, 18.791], [7.3, 6.578, 24.536], [3.429, 6.549, 20.936], [0.681, 6.577, 23.065], [5.929, 6.572, 23.062], [3.345, 4.82, 24.17], [10.416, 6.571, 18.938], [1.237, 8.248, 18.569], [10.081, 9.974, 17.289], [2.648, 9.64, 16.319], [0.787, 8.768, 16.523], [4.149, 0.16, 14.569], [3.911, 8.824, 14.827], [0.614, 5.888, 14.45], [2.928, 4.862, 17.161], [5.744, 1.907, 16.155], [8.67, 3.092, 20.801], [3.736, 3.152, 17.146], [4.474, 5.612, 16.059], [1.206, 4.673, 18.708], [9.126, 5.008, 19.218], [0.317, 0.138, 14.632], [7.965, 0.231, 15.096], [10.346, 2.499, 13.969], [3.097, 5.749, 13.274], [0.945, 1.41, 19.055], [10.219, 6.883, 16.854], [9.883, 4.171, 13.165], [6.094, 4.829, 15.408], [1.021, 6.638, 12.047], [8.681, 6.455, 12.977], [9.15, 6.549, 15.123], [6.946, 0.589, 16.839], [7.896, 7.463, 11.583]]}, "structure_after_r2SCAN": {"cell_angstrom": [10.5, 10.5, 30.0], "elements": "Si O O Si O O O O O O O O O O Si O O O O Si O Si O Si O O O Si O O Si O Si Si O O O O O Si O O Si Si Si Si Si O O O O O O Si Si O O O Si Si Si Si O O O O O O Si Si O O O O Hf O O Hf Hf O O Hf O O O O O Hf Hf O O Hf Hf O O Hf O O O O O Hf O O O Hf Hf Hf O O Hf O O O Hf O O O O O O O O Hf O Hf Hf Hf Hf O O O O O O O O Hf Hf Hf Hf O O O Zr O Te O Te O O O O O O O O O O O O Te Te O O Zr Te Te", "tags": "100111110011010010000000101011011001100100010100000110010011110011111001221221222221111112221121211121212221121212221122112211212111221212221111111111111111111111111111", "positions_angstrom": [[5.873, 5.184, 9.956], [6.033, 1.217, 6.445], [3.886, 8.082, 8.761], [4.26, 4.832, 12.504], [0.931, 6.581, 20.451], [9.47, 7.511, 10.539], [10.131, 0.638, 9.946], [6.447, 3.695, 10.185], [4.447, 2.524, 8.171], [1.002, 2.716, 5.408], [3.698, 3.327, 12.348], [7.558, 1.579, 11.079], [8.086, 0.843, 8.13], [1.437, 7.767, 9.844], [3.244, 1.565, 8.701], [6.092, 9.52, 7.977], [2.081, 7.954, 14.279], [9.304, 9.105, 8.179], [6.905, 5.936, 6.173], [1.547, 9.244, 6.012], [5.449, 5.414, 8.424], [9.769, 4.477, 8.64], [0.288, 3.91, 7.54], [2.596, 6.413, 6.135], [6.542, 10.134, 12.487], [10.462, 9.365, 5.732], [7.96, 9.678, 10.276], [6.982, 0.121, 7.147], [5.58, 4.918, 13.49], [4.678, 5.42, 11.044], [2.14, 1.703, 6.023], [8.283, 3.733, 12.083], [1.74, 6.557, 13.43], [4.805, 9.402, 8.948], [7.857, 9.764, 6.079], [8.964, 3.378, 9.502], [4.295, 0.816, 11.794], [8.753, 5.523, 7.95], [1.642, 5.239, 5.537], [3.145, 1.921, 11.73], [5.622, 3.816, 6.272], [9.032, 7.354, 6.116], [8.516, 5.862, 6.386], [7.839, 0.103, 11.601], [4.952, 2.414, 6.621], [9.285, 10.06, 14.179], [9.152, 8.893, 6.544], [4.192, 6.049, 6.115], [2.104, 0.169, 5.471], [2.278, 7.878, 5.43], [9.487, 4.816, 5.525], [2.783, 2.066, 10.167], [9.55, 8.52, 14.653], [5.515, 5.344, 6.788], [2.284, 7.912, 8.512], [5.251, 9.319, 10.476], [2.138, 6.531, 7.69], [2.01, 1.713, 7.659], [9.051, 10.408, 9.133], [1.082, 1.491, 14.019], [0.405, 6.748, 10.509], [7.868, 3.076, 10.638], [3.814, 0.082, 8.539], [1.738, 9.137, 7.615], [0.155, 5.324, 9.781], [9.073, 10.225, 12.589], [7.129, 6.18, 10.334], [1.856, 1.471, 12.6], [5.026, 9.906, 11.958], [0.465, 4.179, 5.95], [3.65, 2.209, 5.673], [2.053, 1.955, 15.202], [7.329, 10.184, 24.189], [2.081, 3.173, 24.206], [7.539, 8.558, 20.1], [2.081, 10.178, 24.194], [4.525, 6.67, 24.255], [2.577, 8.358, 20.058], [5.954, 3.174, 22.715], [9.769, 3.177, 24.252], [7.329, 3.181, 24.182], [0.708, 10.179, 22.723], [9.77, 6.68, 24.246], [3.475, 3.134, 20.109], [4.276, 8.707, 12.775], [8.885, 4.48, 14.601], [3.717, 1.184, 18.223], [4.973, 3.086, 18.738], [7.393, 4.825, 19.978], [2.081, 6.68, 24.205], [4.525, 3.168, 24.25], [0.711, 3.18, 22.732], [2.48, 5.032, 20.205], [6.223, 1.455, 18.597], [10.094, 4.928, 22.437], [4.993, 9.987, 18.822], [2.117, 8.426, 22.243], [1.021, 10.119, 20.517], [6.178, 10.186, 20.604], [9.301, 8.155, 19.232], [7.366, 8.428, 22.238], [10.161, 10.313, 18.998], [10.092, 8.43, 22.431], [3.952, 8.387, 18.628], [2.12, 4.931, 22.25], [8.624, 8.429, 23.82], [3.373, 1.421, 23.828], [7.582, 1.456, 20.148], [6.426, 4.368, 18.278], [7.367, 4.936, 22.234], [2.401, 1.347, 20.109], [4.524, 10.171, 24.253], [9.004, 1.566, 18.62], [9.77, 10.179, 24.246], [8.62, 1.428, 23.817], [7.364, 1.429, 22.231], [6.763, 6.678, 20.435], [6.812, 9.131, 18.396], [10.093, 1.432, 22.433], [4.837, 1.422, 22.431], [7.168, 6.437, 15.424], [8.732, 10.304, 20.421], [4.843, 4.925, 22.44], [3.373, 8.42, 23.828], [6.117, 3.188, 20.54], [3.715, 1.224, 16.121], [8.621, 4.928, 23.82], [10.197, 3.212, 19.121], [5.955, 10.174, 22.72], [0.958, 3.256, 20.63], [5.327, 10.185, 16.634], [3.54, 10.211, 20.364], [2.117, 1.433, 22.243], [4.841, 8.422, 22.437], [3.826, 5.154, 18.501], [7.33, 6.68, 24.199], [3.458, 6.654, 20.612], [0.711, 6.679, 22.728], [5.96, 6.675, 22.725], [3.376, 4.922, 23.833], [10.445, 6.669, 18.67], [1.28, 8.321, 18.294], [10.05, 10.001, 17.01], [2.66, 9.727, 16.131], [0.802, 8.824, 16.253], [4.089, 0.186, 14.351], [3.911, 8.863, 14.722], [0.643, 5.803, 14.351], [2.955, 5.0, 16.876], [5.748, 1.989, 15.811], [8.688, 3.201, 20.46], [3.752, 3.296, 16.789], [4.543, 5.768, 15.9], [1.235, 4.777, 18.401], [9.137, 5.12, 18.895], [0.341, 0.081, 14.466], [7.964, 0.183, 14.874], [10.229, 2.4, 13.818], [3.114, 5.727, 13.225], [0.963, 1.505, 18.72], [10.296, 6.939, 16.623], [9.863, 4.107, 13.048], [6.133, 4.881, 15.354], [1.015, 6.63, 11.998], [8.693, 6.429, 12.863], [9.181, 6.523, 14.961], [6.962, 0.71, 16.537], [7.888, 7.459, 11.504]]}, "run_times": ["melt and quench of 2 cells with the learned potential PET-MAD, 64 runs (168 atoms): 2,189 to 7,628 s each on 4 vCPUs (AMD EPYC, Intel Xeon).", "r²SCAN relaxation, 128 runs (168 atoms): 124 to 956 s each on 16 vCPUs (AMD EPYC, Intel Xeon).", "HSE06 single point, 3 runs (168 atoms): 392 to 545 s each on 16 vCPUs (AMD EPYC)."]}